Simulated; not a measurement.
{"formula": "La2O3", "space_group": "P-3m1", "property": "a dopant's or impurity's charge states, levels and formation energy", "of": {"defect": "Rh on La's site"}, "series": ["Guests on La's site in La2O3 (P-3m1)", "Rh on La's site in different crystals"], "results": {"r²SCAN": {"method": {"name": "r²SCAN supercell at one k-point, searched from several starting structures in PBEsol, corrected for its size, and set against HSE06's band edges, with the energies of the states that are stable or nearly so from a larger supercell of 120 atoms", "program": "VASP 6.6.1 for the supercells and the alignment of the band edges, and our DFT code for the host's permittivities, gap in HSE06 and competing phases, with our own scripts for the search, the relaxations and the size correction", "known_error": "As it's run here, against 33 measured levels of 4d and 5d metals on a site (21 in Si or Ge), this method was 0.18 eV off on average, or 14% of the gap (35% at worst), and mostly too high, where guessing mid-gap is 26% off. Any that it didn't find in the gap (5) count as at its edge. That passed our mark. The tests of the method as it's run here weren't blind: the calculation, and our rules for which values count, were refined after results on those cases had been seen, though nothing was fitted to them. Formation energies were checked only for 8 interstitial 3d metals in Si, and were 0.43 eV (16%) from measured ones on average, and mostly too low.", "formation_energies": "They are VASP's, all lowered by 0.12 eV, which is our DFT code's difference from it on single points at a charge of −1, each with its own elements. That is because VASP's PAW files here are lighter. At a charge of +6 the shifted energy still lies about 0.32 eV above our DFT code's."}, "values": {"host_band_gap_in_HSE06_eV": 5.28, "stable_charges": [4, 3, 2, 0, -1, -2, -4], "further_charges_may_be_stable": true, "transition_levels": [{"charges": "+4/+3", "above_valence_band_eV": 0.74, "below_conduction_band_eV": 4.54}, {"charges": "+3/+2", "above_valence_band_eV": 0.92, "below_conduction_band_eV": 4.36}, {"charges": "+2/0", "above_valence_band_eV": 1.58, "below_conduction_band_eV": 3.71}, {"charges": "0/-1", "above_valence_band_eV": 2.33, "below_conduction_band_eV": 2.95}, {"charges": "-1/-2", "above_valence_band_eV": 2.94, "below_conduction_band_eV": 2.34}, {"charges": "-2/-4", "above_valence_band_eV": 4.23, "below_conduction_band_eV": 1.06}], "formation_energy_with_fermi_level_at_valence_band_top_eV": {"+4": -2.7, "+3": -1.96, "+1": 0.59, "0": 2.12, "-1": 4.45, "-2": 7.4, "-3": 11.74, "-4": 15.85}, "formation_energy_with_fermi_level_in_mid_gap_eV": 1.81, "growth_for_these_energies": {"favours_the_defect": "most", "chemical_potentials_from_elements_at_0_K_eV": {"Rh": 0.0, "La": -6.43}, "in_equilibrium_with": ["solid LaRhO₃ from the Materials Project"]}, "unpaired_electrons": {"+4": 2, "+3": 3, "+2": 2, "0": 2, "-1": 1, "-2": 0, "-4": 0}, "capture_of_a_carrier": {"charge_before": -2, "captures": "hole", "zero_phonon_line_eV": 2.94, "relaxation_energy_eV": 0.93, "mean_phonon_energy_meV": 55, "huang_rhys_factor": 16.7, "classical_barrier_to_nonradiative_capture_eV": 1.1, "emission_peak_if_radiative_eV": 2.02, "emission_width_at_300_K_eV": 0.6}}, "bader_charges": {"method": "Bader's partition of r²SCAN's density in our DFT code, on VASP's structures and spins, in units of e. They are usually much smaller than formal charges.", "by_the_cell's_charge": {"+6": {"guest": 1.95, "nearest_neighbours": [{"element": "O", "count": 6, "mean_charge": -0.92, "in_the_perfect_crystal": -1.4}]}, "+5": {"guest": 1.95, "nearest_neighbours": [{"element": "O", "count": 6, "mean_charge": -0.98, "in_the_perfect_crystal": -1.4}]}, "+4": {"guest": 1.81, "nearest_neighbours": [{"element": "O", "count": 6, "mean_charge": -1.05, "in_the_perfect_crystal": -1.4}]}, "+3": {"guest": 1.97, "nearest_neighbours": [{"element": "O", "count": 6, "mean_charge": -1.1, "in_the_perfect_crystal": -1.4}]}, "+2": {"guest": 1.8, "nearest_neighbours": [{"element": "O", "count": 6, "mean_charge": -1.17, "in_the_perfect_crystal": -1.4}]}, "0": {"guest": 1.18, "nearest_neighbours": [{"element": "O", "count": 4, "mean_charge": -1.21, "in_the_perfect_crystal": -1.39}]}, "−1": {"guest": 0.87, "nearest_neighbours": [{"element": "O", "count": 4, "mean_charge": -1.27, "in_the_perfect_crystal": -1.39}]}, "−2": {"guest": 0.47, "nearest_neighbours": [{"element": "O", "count": 4, "mean_charge": -1.3, "in_the_perfect_crystal": -1.39}]}, "−4": {"guest": -0.35, "nearest_neighbours": [{"element": "O", "count": 2, "in_the_perfect_crystal": -1.37}]}}}, "second_code": {"method": "Our DFT code repeated the stable states in r²SCAN as single points on VASP's structures and spins, with its own PAW files and its own energies of the elements. It then searched each for a lower electronic state, with the spin free and the atoms held. The structures, the band edges, any change in a larger supercell and any hydrogen-like estimate are taken from the first calculation, so those aren't checked.", "levels_above_valence_band": {"(+4/+3)": {"VASP_eV": 0.74, "dft_eV": 0.76, "difference_as_percent_of_the_gap": 0.4}, "(+3/+2)": {"VASP_eV": 0.92, "dft_eV": 0.98, "difference_as_percent_of_the_gap": 1.0}, "(+2/0)": {"VASP_eV": 1.58, "dft_eV": 1.62, "difference_as_percent_of_the_gap": 0.9}, "(0/−1)": {"VASP_eV": 2.33, "dft_eV": 2.33, "difference_as_percent_of_the_gap": -0.2}, "(−1/−2)": {"VASP_eV": 2.94, "dft_eV": 2.96, "difference_as_percent_of_the_gap": 0.4}, "(−2/−4)": {"VASP_eV": 4.23, "dft_eV": 4.2, "difference_as_percent_of_the_gap": -0.5}}, "formation_energy_from_the_elements_in_mid_gap": {"VASP_eV": 8.36, "dft_eV": 8.24, "difference_as_percent": -1.4}, "search_by_charge": {"+6": "It found no state more than 0.05 eV lower.", "+5": "It found no state more than 0.05 eV lower.", "+4": "It found no state more than 0.05 eV lower.", "+3": "It found no state more than 0.05 eV lower.", "+2": "It found no state more than 0.05 eV lower.", "0": "It found no state more than 0.05 eV lower.", "−1": "It found no state more than 0.05 eV lower.", "−2": "It found no state more than 0.05 eV lower.", "−4": "It found no state more than 0.05 eV lower."}}, "g0w0": {"method": "Our DFT code ran G₀W₀ from r²SCAN, without spin–orbit coupling, on the host's own cell, with a k-mesh of 5×5×4, and on the defect's closed shells, with the supercell's 60 sites and one k-point. A closed shell's quasiparticle gives the level with the atoms held, and our own code corrects that for the cell's size, taking its charge as a point. VASP's energy of the relaxation that follows is added where an electron leaves, and subtracted where one arrives. A level that takes several electrons at once is the mean of its steps. These levels weren't converged in the cell's size or checked against measurements, and a d or f level can depend strongly on the functional from which G₀W₀ starts.", "host's_gap_eV": 5.56, "levels": {"(−1/−2)": {"r²SCAN's_level_as_percent_of_HSE06's_gap": 56, "G₀W₀'s_level_above_its_valence_band_eV": 3.1, "as_percent_of_its_gap": 56, "steps": [{"from_charge": -2, "to_charge": -1, "G₀W₀'s_level_with_the_atoms_held_eV": 2.14, "r²SCAN's_relaxation_energy_eV": 0.93, "change_in_a_larger_supercell_eV": 0.04}]}, "(−2/−4)": {"r²SCAN's_level_as_percent_of_HSE06's_gap": 80, "G₀W₀'s_level_above_its_valence_band_eV": 4.5, "as_percent_of_its_gap": 81, "steps": [{"from_charge": -2, "to_charge": -3, "G₀W₀'s_level_with_the_atoms_held_eV": 5.96, "change_in_a_larger_supercell_eV": 0.11}, {"from_charge": -4, "to_charge": -3, "G₀W₀'s_level_with_the_atoms_held_eV": 3.15, "change_in_a_larger_supercell_eV": 0.08}]}}}}, "HSE06": {"method": {"name": "HSE06 supercell at one k-point, with the atoms relaxed from where r²SCAN left them after a search in PBEsol, and also from where the other hybrid did, and corrected for its size, with r²SCAN's changes of energy in a larger supercell of 120 atoms", "program": "Our DFT code, after the semilocal runs in VASP 6.6.1, with our own scripts for the search, the relaxations and the size correction", "known_error": "As it's run here, against 33 measured levels of 4d and 5d metals on a site (21 in Si or Ge), this method was 0.12 eV off on average, or 10% of the gap (32% at worst), and mostly too high, where guessing mid-gap is 26% off. Any that it didn't find in the gap (6) count as at its edge. That passed our mark. The tests of the method as it's run here weren't blind: the calculation, and our rules for which values count, were refined after results on those cases had been seen, though nothing was fitted to them."}, "values": {"host_band_gap_eV": 5.23, "stable_charges": null, "transition_levels": [{"charges": "+6/+5", "above_valence_band_eV": null, "below_conduction_band_eV": null}, {"charges": "+5/+4", "above_valence_band_eV": null, "below_conduction_band_eV": null}, {"charges": "+4/+2", "above_valence_band_eV": 0.94, "below_conduction_band_eV": 4.29}, {"charges": "+2/0", "above_valence_band_eV": 1.38, "below_conduction_band_eV": 3.85}, {"charges": "0/-1", "above_valence_band_eV": 2.17, "below_conduction_band_eV": 3.06}, {"charges": "-1/-2", "above_valence_band_eV": 2.98, "below_conduction_band_eV": 2.26}, {"charges": "-2/-4", "above_valence_band_eV": 4.24, "below_conduction_band_eV": 1.0}], "capture_of_a_carrier": {"charge_before": -2, "captures": "hole", "zero_phonon_line_eV": 2.98, "relaxation_energy_eV": 1.0, "mean_phonon_energy_meV": 56, "huang_rhys_factor": 17.8, "classical_barrier_to_nonradiative_capture_eV": 0.99, "emission_peak_if_radiative_eV": 1.98, "emission_width_at_300_K_eV": 0.62}}}, "DD-RSH-CAM": {"method": {"name": "DD-RSH-CAM supercell at one k-point, with the atoms relaxed from where r²SCAN left them after a search in PBEsol, and also from where the other hybrid did, and corrected for its size, with r²SCAN's changes of energy in a larger supercell of 120 atoms", "program": "Our DFT code, after the semilocal runs in VASP 6.6.1, with our own scripts for the search, the relaxations and the size correction", "known_error": "As it's run here, against 31 measured levels of 4d and 5d metals on a site (21 in Si or Ge), this method was 0.17 eV off on average, or 13% of the gap (32% at worst), and mostly too high, where guessing mid-gap is 25% off. Any that it didn't find in the gap (6) count as at its edge. That passed our mark. It gave no value for 2 more. The tests of the method as it's run here weren't blind: the calculation, and our rules for which values count, were refined after results on those cases had been seen, though nothing was fitted to them."}, "values": {"host_band_gap_eV": 6.23, "stable_charges": null, "transition_levels": [{"charges": "+6/+4", "above_valence_band_eV": null, "below_conduction_band_eV": null}, {"charges": "+4/+2", "above_valence_band_eV": 1.69, "below_conduction_band_eV": 4.54}, {"charges": "+2/+1", "above_valence_band_eV": 1.82, "below_conduction_band_eV": 4.41}, {"charges": "+1/0", "above_valence_band_eV": 1.89, "below_conduction_band_eV": 4.35}, {"charges": "0/-1", "above_valence_band_eV": 2.77, "below_conduction_band_eV": 3.46}, {"charges": "-1/-2", "above_valence_band_eV": 3.81, "below_conduction_band_eV": 2.42}, {"charges": "-2/-3", "above_valence_band_eV": 4.9, "below_conduction_band_eV": 1.33}, {"charges": "-3/-4", "above_valence_band_eV": 5.13, "below_conduction_band_eV": 1.1}], "capture_of_a_carrier": {"charge_before": 0, "captures": "electron", "zero_phonon_line_eV": 3.46, "relaxation_energy_eV": 1.02, "mean_phonon_energy_meV": 71, "huang_rhys_factor": 14.3, "classical_barrier_to_nonradiative_capture_eV": 1.47, "emission_peak_if_radiative_eV": 2.44, "emission_width_at_300_K_eV": 0.67}}}}, "formation_energy_from_the_elements_in_mid_gap": {"about": "The guest comes from its element at 0 K, and any atom that it replaces returns to its own, so no compound limits their chemical potentials. The Fermi level is in the middle of HSE06's gap, and each method has its own lowest charge there. The elements have r²SCAN's structures and magnetic orders in each method, but for weak moments and moves worth under 0.05 eV, and any change that r²SCAN found in a larger supercell is added in each. Unless it's noted otherwise, the r²SCAN and rev-vdW-DF2 values are VASP's, shifted by our DFT code's difference from it on single points in r²SCAN. The HSE06 value comes from the same code and supercells as its levels, with no dispersion forces. The rev-vdW-DF2 value comes from single points in VASP on r²SCAN's structures and spins, at each charge within 0.5 eV of the lowest in r²SCAN. HSE06's and rev-vdW-DF2's formation energies haven't been checked against measurements.", "r²SCAN": {"program": "VASP, shifted towards our DFT code", "charge": -1, "energy_eV": 8.24}, "HSE06": {"no_value": "It isn't settled in this method."}, "rev-vdW-DF2": {"program": "VASP, shifted towards our DFT code", "charge": -1, "energy_eV": 8.17}, "agreement": {"on_the_sign": "they agree", "spread_eV": 0.07, "spread_as_percent_of_the_mean_size": 1}}, "explaining_quantities": {"about": "These are for the first supercell, and the charges that came out stable, except those whose energy is only an estimate. Each functional relaxes from the last one's structure, and stops once it's predicted to gain under 8 meV more (16 in r²SCAN, after its first step), so distances may be a few hundredths of an Å off its own minimum, or still the last one's. One k-point can split bonds that should be equal, by as much as 6% for a soft centre in a narrow gap, and so a splitting of that size doesn't show a real distortion. A guest's move off its site may be false too. Orbitals are Kohn–Sham ones at the supercell's one k-point, which misses the band edges, and count from that functional's own valence-band top with no correction for the cell's charge, so they aren't transition levels. The nearest atoms needn't all be bonded.", "host_band_edges_on_r²SCAN's_structure_with_the_mean_potentials_aligned": {"r²SCAN": {"valence_band_top_eV": 0.0, "conduction_band_bottom_eV": 4.24}, "HSE06": {"valence_band_top_eV": -0.69, "conduction_band_bottom_eV": 4.59}}, "host_static_permittivity_in_r²SCAN_principal_values": [26.0, 26.0, 26.7], "r²SCAN": {"moments_and_shares": "within VASP's atomic spheres", "nearest_atoms_of_the_replaced_atom_Å": {"O": [2.36, 2.36, 2.36, 2.45, 2.73, 2.73, 2.73]}, "by_charge": {"+6": {"is_settled": false, "nearest_atoms_Å": {"O": [1.91, 1.93, 1.93, 1.94, 1.96, 2.86]}, "guest_off_its_site_Å": 0.56, "largest_move_of_a_host_atom_Å": 1.65, "the_cell's_moment_μB": 4, "moment_on_the_guest_μB": 1.4, "highest_filled_orbital": {"eV": -0.13, "percent_on_the_guest": 0}, "lowest_empty_orbital": {"eV": 0.31, "percent_on_the_guest": 5}}, "+5": {"is_settled": false, "nearest_atoms_Å": {"O": [1.94, 1.94, 1.95, 1.97, 1.97, 1.99, 2.83]}, "guest_off_its_site_Å": 0.5, "largest_move_of_a_host_atom_Å": 1.73, "the_cell's_moment_μB": 3, "moment_on_the_guest_μB": 1.41, "highest_filled_orbital": {"eV": 0.1, "percent_on_the_guest": 5}, "lowest_empty_orbital": {"eV": 0.63, "percent_on_the_guest": 47}}, "+4": {"nearest_atoms_Å": {"O": [1.94, 1.99, 2.01, 2.01, 2.02, 2.03, 2.84]}, "guest_off_its_site_Å": 0.45, "largest_move_of_a_host_atom_Å": 1.73, "the_cell's_moment_μB": 2, "moment_on_the_guest_μB": 1.17, "highest_filled_orbital": {"eV": 0.55, "percent_on_the_guest": 47}, "lowest_empty_orbital": {"percent_on_the_guest": 61}}, "+3": {"nearest_atoms_Å": {"O": [1.96, 1.97, 1.97, 2.0, 2.0, 2.0], "La": [3.63]}, "guest_off_its_site_Å": 0.26, "largest_move_of_a_host_atom_Å": 1.11, "the_cell's_moment_μB": 3, "moment_on_the_guest_μB": 1.56, "highest_filled_orbital": {"eV": 0.04, "percent_on_the_guest": 0}, "lowest_empty_orbital": {"eV": 0.69, "percent_on_the_guest": 53}}, "+2": {"nearest_atoms_Å": {"O": [2.01, 2.02, 2.03, 2.04], "La": [3.58]}, "guest_off_its_site_Å": 0.27, "largest_move_of_a_host_atom_Å": 1.11, "the_cell's_moment_μB": 2, "moment_on_the_guest_μB": 1.3, "highest_filled_orbital": {"eV": 0.63, "percent_on_the_guest": 54}, "lowest_empty_orbital": {"percent_on_the_guest": 63}}, "0": {"nearest_atoms_Å": {"O": [1.88, 1.89, 2.08], "La": [3.24, 3.29, 3.37]}, "largest_move_of_a_host_atom_Å": 0.39, "the_cell's_moment_μB": 2, "moment_on_the_guest_μB": 1.48, "highest_filled_orbital": {"eV": 0.82, "percent_on_the_guest": 66}, "lowest_empty_orbital": {"eV": 1.67, "percent_on_the_guest": 70}}, "-1": {"nearest_atoms_Å": {"O": [1.97, 1.98, 2.15], "La": [3.14, 3.18, 3.33]}, "guest_off_its_site_Å": 1.09, "largest_move_of_a_host_atom_Å": 0.36, "the_cell's_moment_μB": 1, "moment_on_the_guest_μB": 0.82, "highest_filled_orbital": {"eV": 1.51, "percent_on_the_guest": 71}, "lowest_empty_orbital": {"eV": 2.27, "percent_on_the_guest": 77}}, "-2": {"nearest_atoms_Å": {"O": [2.11, 2.19], "La": [3.03, 3.06, 3.18]}, "guest_off_its_site_Å": 1.24, "largest_move_of_a_host_atom_Å": 0.35, "the_cell's_moment_μB": 0, "highest_filled_orbital": {"eV": 1.84, "percent_on_the_guest": 79}, "lowest_empty_orbital": {"eV": 4.32, "percent_on_the_guest": 50}}, "-4": {"nearest_atoms_Å": {"O": [2.81], "La": [2.89, 2.99, 3.0, 3.05]}, "guest_off_its_site_Å": 1.32, "largest_move_of_a_host_atom_Å": 1.2, "the_cell's_moment_μB": 0, "highest_filled_orbital": {"eV": 2.45, "percent_on_the_guest": 74}, "lowest_empty_orbital": {"eV": 4.29, "percent_on_the_guest": 6}}}}, "HSE06": {"moments_and_shares": "Hirshfeld's and Voronoi's, in our DFT code", "nearest_atoms_of_the_replaced_atom_Å": {"O": [2.36, 2.36, 2.36, 2.44, 2.73, 2.73, 2.73]}, "by_charge": {"+6": {"is_settled": false, "nearest_atoms_Å": {"O": [1.87, 1.89, 1.89, 1.92, 1.94, 2.08, 2.88]}, "guest_off_its_site_Å": 0.59, "largest_move_of_a_host_atom_Å": 1.65, "the_cell's_moment_μB": 4, "moment_on_the_guest_μB": 1.42, "highest_filled_orbital": {"eV": -0.13, "percent_on_the_guest": 0}, "lowest_empty_orbital": {"eV": 1.6, "percent_on_the_guest": 35}}, "+5": {"is_settled": false, "nearest_atoms_Å": {"O": [1.9, 1.91, 1.92, 1.95, 1.98, 1.98, 2.83]}, "guest_off_its_site_Å": 0.5, "largest_move_of_a_host_atom_Å": 1.72, "the_cell's_moment_μB": 3, "moment_on_the_guest_μB": 1.46, "highest_filled_orbital": {"eV": 0.26, "percent_on_the_guest": 2}, "lowest_empty_orbital": {"eV": 1.59, "percent_on_the_guest": 40}}, "+4": {"is_settled": false, "nearest_atoms_Å": {"O": [1.94, 1.95, 1.98, 1.98, 2.0, 2.03, 2.84]}, "guest_off_its_site_Å": 0.45, "largest_move_of_a_host_atom_Å": 1.74, "the_cell's_moment_μB": 2, "moment_on_the_guest_μB": 1.19, "highest_filled_orbital": {"eV": 0.37, "percent_on_the_guest": 29}, "lowest_empty_orbital": {"eV": 2.12, "percent_on_the_guest": 54}}, "+2": {"is_settled": false, "nearest_atoms_Å": {"O": [1.9, 1.93, 2.08], "La": [3.57]}, "guest_off_its_site_Å": 0.27, "largest_move_of_a_host_atom_Å": 1.14, "the_cell's_moment_μB": 2, "moment_on_the_guest_μB": 1.25, "highest_filled_orbital": {"eV": 0.24, "percent_on_the_guest": 34}, "lowest_empty_orbital": {"eV": 2.26, "percent_on_the_guest": 55}}, "0": {"is_settled": false, "nearest_atoms_Å": {"O": [1.86, 1.87, 2.04], "La": [3.22, 3.28, 3.35]}, "guest_off_its_site_Å": 1.06, "largest_move_of_a_host_atom_Å": 0.41, "the_cell's_moment_μB": 2, "moment_on_the_guest_μB": 1.38, "highest_filled_orbital": {"eV": 0.52, "percent_on_the_guest": 48}, "lowest_empty_orbital": {"eV": 2.96, "percent_on_the_guest": 61}}, "-1": {"is_settled": false, "nearest_atoms_Å": {"O": [1.96, 1.97, 2.08, 2.15], "La": [3.14, 3.18, 3.3]}, "guest_off_its_site_Å": 1.11, "largest_move_of_a_host_atom_Å": 0.38, "the_cell's_moment_μB": 1, "moment_on_the_guest_μB": 0.81, "highest_filled_orbital": {"eV": 1.27, "percent_on_the_guest": 58}, "lowest_empty_orbital": {"eV": 3.75, "percent_on_the_guest": 71}}, "-2": {"is_settled": false, "nearest_atoms_Å": {"O": [2.1, 2.19], "La": [3.02, 3.05, 3.16]}, "guest_off_its_site_Å": 1.25, "largest_move_of_a_host_atom_Å": 0.37, "the_cell's_moment_μB": 0, "highest_filled_orbital": {"eV": 1.77, "percent_on_the_guest": 70}, "lowest_empty_orbital": {"eV": 5.46, "percent_on_the_guest": 4}}, "-4": {"is_settled": false, "nearest_atoms_Å": {"O": [2.07, 2.82], "La": [2.87, 2.98, 2.98, 3.03]}, "guest_off_its_site_Å": 1.33, "largest_move_of_a_host_atom_Å": 1.2, "the_cell's_moment_μB": 0, "highest_filled_orbital": {"eV": 2.73, "percent_on_the_guest": 61}, "lowest_empty_orbital": {"eV": 5.29, "percent_on_the_guest": 7}}}}, "DD-RSH-CAM": {"moments_and_shares": "Hirshfeld's and Voronoi's, in our DFT code", "nearest_atoms_of_the_replaced_atom_Å": {"O": [2.36, 2.36, 2.36, 2.44, 2.73, 2.73, 2.73]}, "by_charge": {"+6": {"is_settled": false, "nearest_atoms_Å": {"O": [1.84, 1.88, 1.91, 1.94, 2.02, 2.84]}, "guest_off_its_site_Å": 0.55, "largest_move_of_a_host_atom_Å": 1.61, "the_cell's_moment_μB": 4, "moment_on_the_guest_μB": 1.17, "highest_filled_orbital": {"eV": -0.14, "percent_on_the_guest": 10}, "lowest_empty_orbital": {"eV": 3.06, "percent_on_the_guest": 28}}, "+4": {"is_settled": false, "nearest_atoms_Å": {"O": [1.9, 1.95, 1.95, 1.96, 1.98, 2.03, 2.85]}, "guest_off_its_site_Å": 0.45, "largest_move_of_a_host_atom_Å": 1.75, "the_cell's_moment_μB": 2, "moment_on_the_guest_μB": 1.35, "highest_filled_orbital": {"eV": 0.26, "percent_on_the_guest": 16}, "lowest_empty_orbital": {"eV": 3.43, "percent_on_the_guest": 56}}, "+2": {"is_settled": false, "nearest_atoms_Å": {"O": [1.87, 1.9], "La": [3.56]}, "guest_off_its_site_Å": 0.27, "largest_move_of_a_host_atom_Å": 1.15, "the_cell's_moment_μB": 2, "moment_on_the_guest_μB": 1.39, "highest_filled_orbital": {"eV": 0.05, "percent_on_the_guest": 20}, "lowest_empty_orbital": {"eV": 3.65, "percent_on_the_guest": 58}}, "+1": {"is_settled": false, "nearest_atoms_Å": {"O": [1.86, 1.87, 1.88, 1.91, 3.4], "La": [3.33, 3.38]}, "guest_off_its_site_Å": 0.98, "largest_move_of_a_host_atom_Å": 0.48, "the_cell's_moment_μB": 3, "moment_on_the_guest_μB": 1.89, "highest_filled_orbital": {"eV": 0.03, "percent_on_the_guest": 2}, "lowest_empty_orbital": {"eV": 3.6, "percent_on_the_guest": 56}}, "0": {"is_settled": false, "nearest_atoms_Å": {"O": [1.86, 1.87, 2.03], "La": [3.22, 3.28, 3.35]}, "guest_off_its_site_Å": 1.05, "largest_move_of_a_host_atom_Å": 0.41, "the_cell's_moment_μB": 2, "moment_on_the_guest_μB": 1.48, "highest_filled_orbital": {"eV": 0.32, "percent_on_the_guest": 42}, "lowest_empty_orbital": {"eV": 4.37, "percent_on_the_guest": 63}}, "-1": {"is_settled": false, "nearest_atoms_Å": {"O": [1.96, 1.97, 2.08, 2.15], "La": [3.15, 3.19, 3.3]}, "guest_off_its_site_Å": 1.09, "largest_move_of_a_host_atom_Å": 0.38, "the_cell's_moment_μB": 1, "moment_on_the_guest_μB": 0.86, "highest_filled_orbital": {"eV": 1.01, "percent_on_the_guest": 54}, "lowest_empty_orbital": {"eV": 5.4, "percent_on_the_guest": 71}}, "-2": {"is_settled": false, "nearest_atoms_Å": {"O": [2.11, 2.19], "La": [3.02, 3.05, 3.16]}, "guest_off_its_site_Å": 1.24, "largest_move_of_a_host_atom_Å": 0.38, "the_cell's_moment_μB": 0, "highest_filled_orbital": {"eV": 1.79, "percent_on_the_guest": 79}, "lowest_empty_orbital": {"eV": 6.52, "percent_on_the_guest": 3}}, "-3": {"is_settled": false, "nearest_atoms_Å": {"O": [2.1, 2.45, 3.15], "La": [3.02, 3.05, 3.18]}, "guest_off_its_site_Å": 1.22, "largest_move_of_a_host_atom_Å": 0.93, "the_cell's_moment_μB": 1, "moment_on_the_guest_μB": 0.87, "highest_filled_orbital": {"eV": 2.42, "percent_on_the_guest": 62}, "lowest_empty_orbital": {"eV": 6.28, "percent_on_the_guest": 28}}, "-4": {"is_settled": false, "nearest_atoms_Å": {"O": [2.83], "La": [2.88, 2.99, 2.99, 3.03]}, "guest_off_its_site_Å": 1.32, "largest_move_of_a_host_atom_Å": 1.2, "the_cell's_moment_μB": 0, "highest_filled_orbital": {"eV": 3.13, "percent_on_the_guest": 60}, "lowest_empty_orbital": {"eV": 6.33, "percent_on_the_guest": 7}}}}}, "structure": {"host": {"relaxed_in": "r²SCAN", "relaxed_by": "our DFT code", "cell": {"a": 3.935, "c": 6.127}, "sites": [["La", "2d", "1/3", "2/3", 0.2462], ["O", "1a", 0, 0, 0], ["O", "2d", "1/3", "2/3", 0.6461]], "starting_structure": "a calculated one from the Materials Project"}, "defect_in_r²SCAN": {"supercell_vectors_Å": [[7.871, 0.0, -6.127], [-3.935, 6.816, -6.127], [3.935, 6.816, 6.127]], "the_16_nearest_atoms_from_the_guest_by_charge_Å": {"+6, not settled": [["O", -0.03, -1.55, -1.12], ["O", -1.35, 1.0, -0.94], ["O", 1.39, 0.96, -0.93], ["O", -1.43, -0.62, 1.16], ["O", 1.43, -0.73, 1.12], ["O", 0.07, 1.45, 1.45], ["O", 0.04, 2.69, 0.97], ["La", -1.92, -0.69, -2.83], ["La", 1.97, -0.72, -2.84], ["La", -2.04, -2.9, 0.43], ["O", 0.05, 0.42, -3.54], ["La", 1.93, -3.08, 0.36], ["La", 3.72, 0.25, 0.38], ["La", 0.0, 2.61, -2.7], ["La", -3.86, 0.44, 0.31], ["La", 1.95, -0.81, 3.58]], "+5, not settled": [["O", 1.41, 0.89, -0.99], ["O", -1.36, 0.96, -0.99], ["O", -0.03, -1.59, -1.12], ["O", -1.47, -0.7, 1.1], ["O", 0.06, 1.43, 1.35], ["O", 1.45, -0.82, 1.09], ["O", 0.07, 2.73, 0.76], ["La", -1.91, -0.76, -2.85], ["La", 1.98, -0.8, -2.86], ["O", 0.06, 0.37, -3.57], ["La", -2.02, -2.96, 0.37], ["La", 1.91, -3.13, 0.35], ["La", 3.7, 0.17, 0.35], ["La", 0.01, 2.55, -2.71], ["La", -3.83, 0.38, 0.29], ["La", 1.95, -0.86, 3.53]], "+4": [["O", 0.06, 1.41, 1.34], ["O", 1.46, 0.9, -1.01], ["O", -1.42, 0.97, -1.03], ["O", -1.54, -0.72, 1.08], ["O", -0.03, -1.65, -1.16], ["O", 1.5, -0.86, 1.07], ["O", 0.07, 2.73, 0.78], ["La", -1.88, -0.79, -2.84], ["La", 1.96, -0.82, -2.85], ["La", -1.99, -2.98, 0.34], ["O", 0.07, 0.33, -3.61], ["La", 0.0, 2.48, -2.69], ["La", 3.68, 0.15, 0.32], ["La", 1.9, -3.16, 0.34], ["La", -3.77, 0.34, 0.3], ["La", 1.95, -0.89, 3.5]], "+3": [["O", 0.04, 1.66, 1.03], ["O", 1.43, -0.87, 1.03], ["O", -1.47, -0.81, 1.03], ["O", -0.02, -1.66, -1.12], ["O", 1.45, 0.81, -1.12], ["O", -1.43, 0.85, -1.12], ["La", -0.01, 2.23, -2.86], ["La", -1.93, -1.12, -2.86], ["La", 1.94, -1.11, -2.87], ["O", 0.0, 0.0, -3.66], ["O", 0.0, 0.0, 3.81], ["La", 3.86, -0.08, 0.29], ["La", -1.86, 3.38, 0.28], ["La", -3.86, -0.04, 0.25], ["La", -2.0, -3.3, 0.29], ["La", 1.9, 3.37, 0.24]], "+2": [["O", -1.51, -0.83, 1.04], ["O", 1.48, -0.89, 1.04], ["O", 0.04, 1.74, 1.04], ["O", 1.49, 0.84, -1.11], ["O", -1.48, 0.88, -1.11], ["O", -0.02, -1.73, -1.12], ["La", -1.91, -1.12, -2.82], ["La", 1.92, -1.1, -2.82], ["La", -0.01, 2.22, -2.82], ["O", 0.0, 0.0, -3.64], ["O", 0.0, 0.0, 3.84], ["La", 1.95, -3.3, 0.28], ["La", 1.88, 3.35, 0.28], ["La", -3.84, -0.04, 0.28], ["La", -1.86, 3.36, 0.29], ["La", 3.84, -0.06, 0.29]], "0": [["O", 1.05, -1.56, 0.09], ["O", -0.81, 1.7, 0.17], ["O", -0.78, -0.46, 1.84], ["O", 1.04, 0.62, -1.69], ["La", 1.23, 2.97, -0.4], ["La", 3.22, -0.5, -0.44], ["La", 1.15, -1.61, 2.72], ["La", -0.79, 1.78, 2.76], ["O", -3.0, -1.68, 0.27], ["O", 3.19, 1.78, 0.2], ["O", 1.12, 2.92, 1.99], ["O", 3.12, -0.56, 1.96], ["O", -3.01, 0.92, -2.02], ["O", -0.83, -3.08, -2.07], ["La", 1.07, -1.67, -3.31], ["La", -0.93, 1.75, -3.32]], "-1": [["O", 1.08, -1.65, 0.14], ["O", -0.88, 1.76, 0.2], ["O", -0.85, -0.5, 1.85], ["O", 1.08, 0.63, -1.74], ["La", 1.14, 2.9, -0.38], ["La", 3.11, -0.52, -0.42], ["La", 1.08, -1.64, 2.69], ["La", -0.87, 1.73, 2.71], ["O", -3.06, -1.72, 0.26], ["O", 3.14, 1.77, 0.22], ["O", 1.07, 2.9, 2.03], ["O", 3.08, -0.57, 2.0], ["O", -3.08, 0.85, -2.01], ["O", -0.88, -3.1, -2.06], ["La", -0.96, 1.72, -3.3], ["La", 1.02, -1.69, -3.3]], "-2": [["O", 1.04, -1.78, 0.03], ["O", -1.04, 1.78, 0.07], ["O", -0.97, -0.58, 1.78], ["O", 1.04, 0.62, -1.82], ["La", 1.01, 2.83, -0.44], ["La", 2.97, -0.53, -0.49], ["La", 0.99, -1.66, 2.52], ["La", -0.97, 1.66, 2.53], ["O", 3.06, 1.76, 0.15], ["O", 3.01, -0.6, 1.93], ["O", 0.96, 2.89, 1.99], ["O", -3.17, -1.8, 0.18], ["La", 0.91, -1.74, -3.34], ["La", -1.05, 1.68, -3.35], ["O", -0.95, -3.15, -2.13], ["O", -3.24, 0.72, -2.12]], "-4": [["O", -1.1, 1.73, -0.07], ["O", 1.07, -1.76, -0.15], ["O", 1.11, 0.85, -2.43], ["La", 0.95, -1.53, 2.26], ["La", -1.01, 1.61, 2.3], ["La", 2.9, -0.34, -0.68], ["La", 0.91, 2.84, -0.61], ["O", -1.13, -0.66, 2.96], ["O", 2.97, 1.92, 0.04], ["O", -3.06, -1.78, 0.11], ["O", 3.04, -0.52, 1.75], ["O", 0.86, 2.96, 1.86], ["O", -0.95, -3.08, -2.31], ["La", 0.9, -1.67, -3.54], ["O", -3.29, 0.64, -2.3], ["La", -0.95, 1.75, -3.59]]}}}, "notes": {"on all the methods": ["Charges from +6 to −4 were calculated, in a supercell of 60 atoms whose images lie 10.0 Å apart. There, at one mean-value k-point, away from Γ, VASP relaxed 208 defect structures with PBEsol, and then, with r²SCAN, the best at each charge that the defect held. A relaxation stops, often at its first step in the second functional, once it is predicted to gain under 4 meV more in the first or 8 meV in the second (16 after its first step), and that gain is counted. One that runs out of steps may have up to 50 meV left. The size correction (after Kumagai and Oba) uses a static permittivity of 26 to 27 by axis. Of the structures in PBEsol, 120 began from random distortions, at charges of +6, +5, +3, +2, +1, 0, −1, −2, −3 and −4, and 17 of these came to no usable end. Where PBEsol left other forms near the best there, the lowest few were relaxed in r²SCAN too. Last, 24 in PBEsol began from the best structure of a nearby charge, which led to a lower state at a charge of +4. That stage, with its finds carried to nearby charges, lowered the first supercell's own state by 0.73 eV at +4.", "An electron that might trap itself beside it wasn't sought.", "Only the nearest neighbours are listed, so longer bonds may be left out.", "Every value leaves out spin–orbit coupling, which in r²SCAN hardly changes the host's gap.", "The host was relaxed with its symmetry kept. On a coarser k-mesh that both codes took, VASP's gap with the supercell's PAW files differs from our DFT code's in HSE06 by +0.012 eV (+0.2%), and in DD-RSH-CAM by +0.013 eV (+0.2%).", "DD-RSH-CAM's share of exact exchange comes from the electronic permittivity in r²SCAN, and wasn't made self-consistent. Fitted to the screening in the random-phase approximation on r²SCAN's bands, its inverse range is 1.44 Å⁻¹.", "The search can still miss a lower structure. In 91 settled defects of a random sample, twelve further random starting structures at each charge that they held lowered the least energy at some Fermi level by over 0.1 eV in 11, in r²SCAN's first supercell. The median of those falls was 0.4 eV (17% of the gap), and the largest 1.9 eV. Counting unstable charges too, 27 of 424 states fell by over 0.1 eV. This record's values include no such further random structures.", "To scale any error here, 0.1 eV is 1.9% of this crystal's gap in HSE06. The tests and other runs of ours that the methods' notes cite mostly used earlier builds of the programs."], "on r²SCAN": ["Aligned by the mean electrostatic potential, HSE06's valence-band top lies 0.69 eV below r²SCAN's, and its conduction-band bottom 0.35 eV above r²SCAN's, whose gap is 4.24 eV with the supercell's settings. Unless it is said below, a deep level stays put while those edges move, so its depth changes by that edge's shift.", "With r²SCAN, VASP also relaxed the states that are stable or nearly so in a larger supercell, of 120 atoms whose images lie 13.6 Å apart, and corrected them likewise. That changed their energies by −0.18 eV at +4, +0.01 eV at +3, −0.12 eV at +2, +0.02 eV at +1, +0.03 eV at 0, +0.03 eV at −1, +0.06 eV at −2, +0.17 eV at −3 and +0.25 eV at −4. One more state was run in that cell, but at a charge of +6, not every run there finished and came to rest, so its energy is less sure. One more state was run in that cell, but at a charge of +5, not every run there finished and came to rest, so its energy is less sure. The results include those changes, while the structures and the relaxation that follows a capture are the first cell's. Any other charge takes the change of the nearest one that was repeated. Counting from the valence-band top, the first cell alone gave (+6/+5) at 0.21 eV; (+5/+3) at 0.64 eV; (+3/+2) at 1.05 eV; (+2/+1) at 1.48 eV; (+1/0) at 1.52 eV; (0/−1) at 2.34 eV; (−1/−2) at 2.91 eV; (−2/−4) at 4.13 eV. Not all of that is settled. A still larger cell might move (+4/+3) and (+3/+2) by up to as much again, either way.", "The level (+2/0) takes more than one electron at once, but there the charge +1 lies 0.05 eV higher, so near that a negative U isn't shown. The level (−2/−4) takes more than one electron at once (negative U), and there the charge −3 lies 0.12 eV higher.", "At a charge of 0, with two unpaired electrons and 73% of the atoms' spin on one Rh, it has 4 O at 1.88 to 2.08 Å, where La had 7 O at 2.37 to 2.73 Å (of which 3 O are now 3.45 to 3.81 Å away), and lies 1.0 Å off the site. At a charge of −1, with one unpaired electron and 80% of the atoms' spin on one Rh, it has 4 O at 1.97 to 2.15 Å, where La had 7 O at 2.37 to 2.73 Å (of which 3 O are now 3.52 to 3.82 Å away), and lies 1.1 Å off the site. At a charge of +3, with three unpaired electrons and 56% of the atoms' spin on one Rh, it has 6 O at 1.96 to 2.00 Å, where La had 7 O at 2.37 to 2.73 Å (of which 1 O is now 3.81 Å away), and lies 0.3 Å off the site, and one O atom has moved 1.1 Å away from the defect's site.", "At a charge of −2 the defect can capture a hole from the valence-band top, which frees 2.94 eV. The atoms then move, by 3.1 amu^½ Å in mass-weighted distance, and give 0.93 eV to phonons, so the emission peaks at 2.02 eV. Of that relaxation, 0.34 eV is the correction for the cell's size, mostly for the ions' polarisation beyond it. The motion and its forces are only those within the cell. By the forces that set off that motion, the phonons' mean energy is 55 meV, and so the Huang–Rhys factor is 17. That makes the band 0.53 eV wide at half its height in the cold, and 0.60 eV at 300 K. The two states' parabolas cross 1.1 eV up, which is the classical barrier to capture without light. Any error in HSE06's gap passes into these energies. Stiff modes rule the phonons' mean energy, so the Huang–Rhys factor is a lower bound. This isn't the light of a transition within Rh's own d or f shells, which wasn't calculated. The hole is taken from its band's edge, though by this method it first traps itself in this crystal, by 0.55 eV, which would lower the zero-phonon line by as much. In our tests of an earlier version of this method in GaN, emission peaks were 0.15 to 0.9 eV too low, or 4 to 26% of its gap.", "Where Rh has a partly filled d or f shell, its levels are less sure, since r²SCAN misplaces such a shell. The spin isn't settled, since in the first supercell, with two unpaired electrons the charge of +6 lies only about 0.03 eV higher than with four. Much of the conduction-band bottom lies on La, whose 4f levels r²SCAN misplaces, so the defect's levels are less sure than usual. At a charge of +6 the correction for the cell's size is 1.5 eV. It takes the charge as a point, and hasn't been tested here at so high a charge, so what rests on that state is less sure than usual.", "At a charge of +6 the larger supercell gave no usable energy for its lowest state, so that charge's energy and levels aren't settled. At a charge of +5 the larger supercell gave no usable energy for its lowest state, so that charge's energy and levels aren't settled. Whether a charge more positive than +4 is stable isn't known, since that turns on an energy that this method can't give.", "These numbers aren't settled, and are only for information. With the Fermi level at the valence-band top, the formation energy came out at −3.64 eV at a charge of +6 and −3.43 eV at +5. Counted from the valence-band top, the runs put the level (+6/+5) at 0.21 eV and the level (+5/+4) at 0.73 eV.", "O₂ is taken as no richer than at 1000 K and 1 bar, and all else is at 0 K. With the Fermi level less than 0.67 eV above the valence-band top, or less than 1.59 eV below the conduction-band bottom, its energy is below zero, so it would form until it had pushed the Fermi level back.", "The charge +3 is stable by only 0.09 eV, which is within this method's error, so it may not be stable at all. Its structure at a charge of +4 and −4 isn't described here, and may differ by bonds that are broken or made. HSE06 often makes so wide a gap too narrow, by a few tenths of an eV or, in the widest, by over 2 eV, so levels may lie further from one edge or both than is given, and one just inside the true gap may be missed. The edges' error also passes into the formation energies of charged states, and of those with a shallow or localised carrier.", "At a charge of +4, some of the holes are in a bond between the host's own O atoms. In r²SCAN the lowest such bond that we found in the perfect crystal, calculated likewise, has its own level (+2/0) 0.62 eV above the valence-band top. To move two of the defect's holes into one far away would cost 0.42 eV at +4.", "The chemical potentials rest on energies at 0 K in r²SCAN, by our DFT code, of the elements, the host and any competing phases, each relaxed within its symmetry and searched for lower magnetic states in small cells. Those phases were picked from lists of known and predicted crystals by earlier calculations and learned potentials' estimates, so one may have been missed. Unmeasured cells that seem to be only the host with a little of the guest weren't counted.", "The formation energy depends only on the difference between the two chemical potentials, and other pairs may give the same."], "on HSE06": ["Our DFT code then relaxed the perfect cell and 14 of the defect's structures in HSE06, on the same lattice. The perfect cell's atoms moved by up to 0.01 Å, which gained 0.01 eV, and the defect's structures were given the same moves beforehand. The valence-band top and the gap of 5.23 eV are HSE06's by our DFT code for the crystal's own cell, whose atoms were relaxed likewise, but on a k-mesh and with its symmetry kept. That narrowed the gap by 0.05 eV.", "The study in r²SCAN has these doubts. At a charge of +6 the larger supercell gave no usable energy for its lowest state, so that charge's energy and levels aren't settled. At a charge of +5 the larger supercell gave no usable energy for its lowest state, so that charge's energy and levels aren't settled. Whether a charge more positive than +4 is stable isn't known, since that turns on an energy that this method can't give. The hybrid started only from its structures and what those became in the other hybrid, so a level beside a charge of +6 and +5 isn't settled here either.", "At each structure's end our DFT code searched for a lower electronic state, with the net spin free. The atoms were held in that search, so it can miss a state that is lower only once they have moved. For the states that count it found none more than 0.03 eV lower.", "At a charge of +5 the defect was also relaxed from the structure and spin that it has in DD-RSH-CAM, which gave no clearly lower state that it holds tightly.", "With r²SCAN, VASP also relaxed the states that are stable or nearly so in a larger supercell, of 120 atoms whose images lie 13.6 Å apart, and corrected them likewise. That changed their energies by −0.18 eV at +4, +0.01 eV at +3, −0.12 eV at +2, +0.02 eV at +1, +0.03 eV at 0, +0.03 eV at −1, +0.06 eV at −2, +0.17 eV at −3 and +0.25 eV at −4. One more state was run in that cell, but at a charge of +6, not every run there finished and came to rest, so its energy is less sure. One more state was run in that cell, but at a charge of +5, not every run there finished and came to rest, so its energy is less sure. HSE06 wasn't run in that cell, and its energies at those charges are given the same changes. A still larger cell might move a level by up to as much again, either way. Any other charge takes the change of the nearest one that was repeated.", "As the Fermi level rises through the gap, the defect's charge seems to go from +6 to +5, then +4, then +2, then 0, then −1, then −2, then −4. (+6/+5) isn't settled, and came out 0.27 eV above the valence-band top and 4.96 eV below the conduction-band bottom. (+5/+4) isn't settled, and came out 0.40 eV above the valence-band top and 4.83 eV below the conduction-band bottom. (+4/+2) lies 0.94 eV above the valence-band top and 4.29 eV below the conduction-band bottom. It takes more than one electron at once (negative U), and there the charge +3 lies 0.45 eV higher. (+2/0) lies 1.38 eV above the valence-band top and 3.85 eV below the conduction-band bottom. It takes more than one electron at once (negative U), and there the charge +1 lies 0.11 eV higher. (0/−1) lies 2.17 eV above the valence-band top and 3.06 eV below the conduction-band bottom. (−1/−2) lies 2.98 eV above the valence-band top and 2.26 eV below the conduction-band bottom. (−2/−4) lies 4.24 eV above the valence-band top and 1.00 eV below the conduction-band bottom. It takes more than one electron at once, but there the charge −3 lies 0.04 eV higher, so near that a negative U isn't shown.", "Counting from the valence-band top, the study from r²SCAN's energies, in HSE06's gap of 5.28 eV on r²SCAN's structure, has (+6/+5) at 0.21 eV; (+5/+4) at 0.73 eV; (+4/+3) at 0.74 eV; (+3/+2) at 0.92 eV; (+2/0) at 1.58 eV; (0/−1) at 2.34 eV; (−1/−2) at 2.94 eV; (−2/−4) at 4.23 eV. Not all of that study's levels are settled.", "At a charge of −1, with one unpaired electron and 79% of the atoms' spin on one Rh, it has 4 O at 1.96 to 2.15 Å, where La had 7 O at 2.36 to 2.73 Å (of which 3 O are now 3.57 to 3.86 Å away), and lies 1.1 Å off the site. At a charge of +4, with two unpaired electrons and 59% of the atoms' spin on one Rh, it has 6 O at 1.94 to 2.03 Å, where La had 7 O at 2.36 to 2.73 Å (of which 1 O is now 2.84 Å away), and lies 0.5 Å off the site, and one O atom has moved 1.7 Å off its site, and two O have formed a bond of 1.41 Å.", "The defect's own relaxation in HSE06 gained 0.17 eV at +6, 0.09 eV at +5, 0.08 eV at +4, 0.08 eV at +3, 0.15 eV at +2, 0.04 eV at +1, 0.02 eV at 0, 0.02 eV at −1, 0.02 eV at −2, 0.02 eV at −3 and 0.03 eV at −4.", "At a charge of −2 the defect can capture a hole from the valence-band top, which frees 2.98 eV. The atoms then move, by 3.0 amu^½ Å in mass-weighted distance, and give 1.00 eV to phonons, so the emission peaks at 1.98 eV. Of that relaxation, 0.36 eV is the correction for the cell's size, mostly for the ions' polarisation beyond it. The motion and its forces are only those within the cell. By the forces that set off that motion, the phonons' mean energy is 56 meV, and so the Huang–Rhys factor is 18. That makes the band 0.56 eV wide at half its height in the cold, and 0.62 eV at 300 K. The two states' parabolas cross 0.99 eV up, which is the classical barrier to capture without light. Any error in HSE06's gap passes into these energies. Stiff modes rule the phonons' mean energy, so the Huang–Rhys factor is a lower bound. This isn't the light of a transition within Rh's own d or f shells, which wasn't calculated. This hybrid's light, as it's calculated here, wasn't checked against measurement.", "Where Rh has a partly filled d or f shell, its levels are less sure, since its starting structures and spins come from semilocal functionals, and a hybrid too can misplace such a shell. Much of the conduction-band bottom lies on La, whose 4f levels r²SCAN misplaces, so the defect's levels are less sure than usual. That near the valence-band top, and at so high a charge, (+6/+5) may not lie in the gap at all, given the error of the correction for the cell's size. At a charge of +6 the correction for the cell's size is 1.8 eV. It takes the charge as a point, and hasn't been tested here at so high a charge, so what rests on that state is less sure than usual.", "HSE06 often makes so wide a gap too narrow, by a few tenths of an eV or, in the widest, by over 2 eV, so levels may lie further from one edge or both than is given, and one just inside the true gap may be missed.", "The search can miss holes that are trapped on separate anions, and the hybrid was given a further start for them only where its notes say so, on one choice of atoms. So a state with several holes may lie lower than any here, by some tenths of an eV or more, which would move or add levels on the valence band's side.", "At a charge of +6, +5 or +4, some of the holes are in a bond between the host's own O atoms. In HSE06 the lowest such bond that we found in the perfect crystal, calculated likewise, has its own level (+2/0) 0.79 eV above the valence-band top. To move two of the defect's holes into one far away would cost 0.31 eV at +4."], "on DD-RSH-CAM": ["Our DFT code then relaxed the perfect cell and 14 of the defect's structures in DD-RSH-CAM, on the same lattice. The perfect cell's atoms moved by up to 0.01 Å, which gained 0.03 eV, and the defect's structures were given the same moves beforehand. The valence-band top and the gap of 6.23 eV are DD-RSH-CAM's by our DFT code for the crystal's own cell, whose atoms were relaxed likewise, but on a k-mesh and with its symmetry kept. That narrowed the gap by 0.07 eV. DD-RSH-CAM's share of exact exchange falls from 100% at short range to 22% at long range, which is the inverse of the crystal's electronic permittivity, and is half way between at 0.3 Å.", "The study in r²SCAN has these doubts. At a charge of +6 the larger supercell gave no usable energy for its lowest state, so that charge's energy and levels aren't settled. At a charge of +5 the larger supercell gave no usable energy for its lowest state, so that charge's energy and levels aren't settled. Whether a charge more positive than +4 is stable isn't known, since that turns on an energy that this method can't give. The hybrid started only from its structures and what those became in the other hybrid, so a level beside a charge of +6 and +5 isn't settled here either.", "At each structure's end our DFT code searched for a lower electronic state, with the net spin free. The atoms were held in that search, so it can miss a state that is lower only once they have moved. For the states that count it found none more than 0.03 eV lower.", "At a charge of +5 the defect was also relaxed from the structure and spin that it has in HSE06, which gave no clearly lower state that it holds tightly.", "With r²SCAN, VASP also relaxed the states that are stable or nearly so in a larger supercell, of 120 atoms whose images lie 13.6 Å apart, and corrected them likewise. That changed their energies by −0.18 eV at +4, +0.01 eV at +3, −0.12 eV at +2, +0.02 eV at +1, +0.03 eV at 0, +0.03 eV at −1, +0.06 eV at −2, +0.17 eV at −3 and +0.25 eV at −4. One more state was run in that cell, but at a charge of +6, not every run there finished and came to rest, so its energy is less sure. One more state was run in that cell, but at a charge of +5, not every run there finished and came to rest, so its energy is less sure. DD-RSH-CAM wasn't run in that cell, and its energies at those charges are given the same changes. A still larger cell might move a level by up to as much again, either way. Any other charge takes the change of the nearest one that was repeated.", "As the Fermi level rises through the gap, the defect's charge seems to go from +6 to +4, then +2, then +1, then 0, then −1, then −2, then −3, then −4. (+6/+4) isn't settled, and came out 1.05 eV above the valence-band top and 5.18 eV below the conduction-band bottom. It takes more than one electron at once, but there the charge +5 lies 0.04 eV higher, so near that a negative U isn't shown. (+4/+2) lies 1.69 eV above the valence-band top and 4.54 eV below the conduction-band bottom. It takes more than one electron at once (negative U), and there the charge +3 lies 0.79 eV higher. (+2/+1) lies 1.82 eV above the valence-band top and 4.41 eV below the conduction-band bottom. (+1/0) lies 1.89 eV above the valence-band top and 4.35 eV below the conduction-band bottom. (0/−1) lies 2.77 eV above the valence-band top and 3.46 eV below the conduction-band bottom. (−1/−2) lies 3.81 eV above the valence-band top and 2.42 eV below the conduction-band bottom. (−2/−3) lies 4.90 eV above the valence-band top and 1.33 eV below the conduction-band bottom. (−3/−4) lies 5.13 eV above the valence-band top and 1.10 eV below the conduction-band bottom.", "Counting from the valence-band top, the study from r²SCAN's energies, in HSE06's gap of 5.3 eV, has (+6/+5) at 0.21 eV; (+5/+4) at 0.73 eV; (+4/+3) at 0.74 eV; (+3/+2) at 0.92 eV; (+2/0) at 1.58 eV; (0/−1) at 2.34 eV; (−1/−2) at 2.94 eV; (−2/−4) at 4.23 eV. That puts (+6/+5) 5.07 eV, (+5/+4) 4.55 eV, (+4/+3) 4.54 eV, (+3/+2) 4.36 eV, (+2/0) 3.71 eV, (0/−1) 2.95 eV, (−1/−2) 2.34 eV and (−2/−4) 1.06 eV below HSE06's conduction-band bottom. Not all of that study's levels are settled.", "At a charge of +1, with three unpaired electrons and 63% of the atoms' spin on one Rh, it has 4 O at 1.86 to 1.91 Å, where La had 7 O at 2.36 to 2.73 Å (of which 3 O are now 3.40 to 3.81 Å away), and lies 1.0 Å off the site. At a charge of −1, with one unpaired electron and 81% of the atoms' spin on one Rh, it has 4 O at 1.96 to 2.15 Å, where La had 7 O at 2.36 to 2.73 Å (of which 3 O are now 3.56 to 3.84 Å away), and lies 1.1 Å off the site.", "The defect's own relaxation in DD-RSH-CAM gained 0.47 eV at +6, 0.41 eV at +5, 0.23 eV at +4, 0.23 eV at +3, 0.27 eV at +2, 0.10 eV at +1, 0.05 eV at 0, 0.04 eV at −1, 0.04 eV at −2, 0.06 eV at −3 and 0.07 eV at −4.", "At a charge of 0 the defect can capture an electron from the conduction-band bottom, which frees 3.46 eV. The atoms then move, by 2.1 amu^½ Å in mass-weighted distance, and give 1.02 eV to phonons, so the emission peaks at 2.44 eV. Of that relaxation, 0.37 eV is the correction for the cell's size, mostly for the ions' polarisation beyond it. The motion and its forces are only those within the cell. By the forces that set off that motion, the phonons' mean energy is 71 meV, and so the Huang–Rhys factor is 14. That makes the band 0.63 eV wide at half its height in the cold, and 0.67 eV at 300 K. The two states' parabolas cross 1.5 eV up, which is the classical barrier to capture without light. Any error in DD-RSH-CAM's gap passes into these energies. Stiff modes rule the phonons' mean energy, so the Huang–Rhys factor is a lower bound. This isn't the light of a transition within Rh's own d or f shells, which wasn't calculated. This hybrid's light, as it's calculated here, wasn't checked against measurement.", "Where Rh has a partly filled d or f shell, its levels are less sure, since its starting structures and spins come from semilocal functionals, and a hybrid too can misplace such a shell. Much of the conduction-band bottom lies on La, whose 4f levels r²SCAN misplaces, so the defect's levels are less sure than usual. At a charge of +6 the correction for the cell's size is 1.9 eV. It takes the charge as a point, and hasn't been tested here at so high a charge, so what rests on that state is less sure than usual.", "The charges +1 and −3 are stable by 0.11 eV at most, which is within this method's error, so they may not all be stable. In our tests on oxides of Zn, Cd or main-group metals, DD-RSH-CAM's gap was usually wider than the measured one, in nine of them by 0.7 eV on average. So this gap may be too wide, and levels may lie nearer one edge or both than is given.", "The search can miss holes that are trapped on separate anions, and the hybrid was given a further start for them only where its notes say so, on one choice of atoms. So a state with several holes may lie lower than any here, by some tenths of an eV or more, which would move or add levels on the valence band's side.", "At a charge of +6 or +4, some of the holes are in a bond between the host's own O atoms. In DD-RSH-CAM the lowest such bond that we found in the perfect crystal, calculated likewise, has its own level (+2/0) 1.58 eV above the valence-band top. To move two of the defect's holes into one far away would cost 0.22 eV at +4.", "No charge more positive than +6 was calculated, though it may reach one, so a level may be missing, and the formation energy too high."]}, "run_times": ["HSE06 single point, with a search for lower states, in our DFT code, 2 runs (60 atoms): 315 to 1,344 s each on 8 vCPUs (AMD EPYC, Intel Xeon).", "HSE06 relaxation, with a search for lower states, in our DFT code, 15 runs (60 atoms): 194 to 4,400 s each on 8 vCPUs (AMD EPYC, Intel Xeon).", "HSE06 band edges of the host in our DFT code (5 atoms): 12 s on 16 vCPUs (AMD EPYC).", "HSE06 relaxation of the host's own cell in our DFT code (5 atoms): 23 s on 8 vCPUs (AMD EPYC).", "HSE06 band edges of the host in our DFT code (5 atoms): 26 s on 8 vCPUs (AMD EPYC).", "DD-RSH-CAM single point, with a search for lower states, in our DFT code, 2 runs (60 atoms): 382 to 1,272 s each on 8 vCPUs (AMD EPYC, Intel Xeon).", "DD-RSH-CAM relaxation, with a search for lower states, in our DFT code, 16 runs (60 atoms): 399 to 16,029 s each on 8 vCPUs (AMD EPYC, Intel Xeon).", "DD-RSH-CAM band edges of the host in our DFT code (5 atoms): 14 s on 16 vCPUs (AMD EPYC).", "DD-RSH-CAM relaxation of the host's own cell in our DFT code (5 atoms): 40 s on 8 vCPUs (Intel Xeon).", "DD-RSH-CAM band edges of the host in our DFT code (5 atoms): 98 s on 8 vCPUs (Intel Xeon).", "HSE06 single point of a reference in our DFT code, 2 runs (1 to 4 atoms): 18 to 67 s each on 8 vCPUs (AMD EPYC).", "r²SCAN single point, with a search for lower states, in our DFT code, 10 runs (60 atoms): 45 to 332 s each on 8 vCPUs (AMD EPYC, Intel Xeon).", "r²SCAN single point of a reference in our DFT code, 2 runs (1 to 4 atoms): 3 to 5 s each on 8 vCPUs (AMD EPYC).", "G₀W₀ of the host in our DFT code (5 atoms): 14 s on 16 vCPUs (AMD EPYC).", "G₀W₀ of a doped supercell in our DFT code, 2 runs (60 atoms): 140 to 301 s each on 16 vCPUs (AMD EPYC, Intel Xeon)."]}